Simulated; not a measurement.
{"material": "amorphous Ge₂₆Se₅₂Te₂₂", "nominal_atomic_percent": {"Ge": 26.0, "Se": 52.0, "Te": 22.0}, "how_its_cells_were_made": "A learned potential (a NEP) cooled 6 melts of about 100 atoms (starting temperature 1200 K) at 0.7 K/ps, under 0.3 GPa, and another, PET-MAD, annealed them. VASP, in r²SCAN+rVV10 without spin, then relaxed each glass's atoms and volume at 0 K. The melts were cooled under a load, which was chosen to bring six trial glasses near their measured densities. So fast a quench leaves more disorder than a real glass has, and the composition may really crystallise or unmix.", "cell": "Number 3 of 6. One cell's values scatter about the glass's.", "atoms_in_the_cell": {"Ge": 26, "Se": 52, "Te": 22}, "structure": {"method": "A learned potential's quench, last relaxed in r²SCAN+rVV10 by our DFT code.", "cubic_cell_side_angstrom": 14.771, "positions_angstrom": {"Ge": [[9.21, 10.04, 13.05], [6.27, 2.61, 7.56], [13.9, 0.38, 0.96], [8.13, 10.35, 9.71], [1.79, 9.35, 4.51], [14.23, 2.93, 3.72], [9.6, 12.05, 0.93], [12.63, 3.18, 9.95], [8.3, 13.47, 3.8], [4.93, 5.12, 2.78], [3.78, 6.55, 5.48], [0.39, 12.6, 13.89], [0.97, 9.14, 8.06], [9.45, 12.76, 7.46], [11.98, 14.69, 8.86], [8.44, 5.47, 8.47], [5.96, 1.67, 3.93], [14.46, 5.07, 11.62], [2.15, 12.35, 6.62], [9.93, 7.17, 5.35], [11.96, 6.06, 2.7], [4.55, 14.22, 6.32], [6.83, 3.48, 10.99], [7.51, 7.58, 11.42], [3.14, 11.48, 13.04], [13.47, 2.25, 6.63]], "Se": [[10.97, 5.17, 4.64], [0.25, 3.32, 10.08], [11.04, 10.6, 14.49], [11.97, 3.68, 7.75], [1.42, 11.7, 4.46], [2.56, 13.57, 14.04], [6.27, 9.82, 11.06], [5.33, 4.06, 9.2], [10.38, 6.57, 1.0], [0.97, 10.45, 13.12], [0.66, 11.5, 8.27], [10.49, 12.94, 2.99], [14.49, 0.99, 13.48], [10.78, 9.22, 4.45], [7.84, 12.27, 5.8], [3.94, 11.95, 10.8], [14.14, 0.42, 7.99], [7.79, 7.61, 4.28], [11.55, 1.25, 10.79], [6.17, 0.26, 7.87], [13.86, 4.71, 2.19], [6.57, 12.44, 2.5], [8.9, 13.76, 14.25], [4.6, 10.22, 14.49], [0.16, 4.35, 13.81], [8.45, 3.45, 7.13], [1.46, 8.96, 2.18], [12.1, 12.46, 9.66], [4.08, 8.86, 5.03], [7.87, 10.63, 1.71], [4.76, 14.43, 3.91], [14.1, 12.78, 1.24], [8.28, 1.11, 4.06], [12.08, 5.05, 11.31], [13.71, 13.82, 12.45], [6.6, 7.07, 8.19], [8.11, 8.1, 13.8], [2.24, 14.73, 6.52], [4.48, 11.91, 6.88], [4.83, 2.95, 5.66], [0.54, 7.29, 11.49], [10.1, 9.58, 10.86], [8.25, 12.71, 9.51], [0.55, 3.47, 5.78], [0.22, 8.29, 5.94], [7.36, 1.17, 11.19], [10.25, 0.22, 7.24], [8.85, 4.73, 10.72], [2.73, 5.32, 3.73], [5.51, 2.93, 1.95], [5.81, 4.44, 12.93], [12.37, 1.72, 4.57]], "Te": [[3.33, 8.41, 8.89], [2.75, 5.99, 7.8], [7.61, 9.26, 7.37], [5.02, 6.54, 11.7], [13.85, 8.31, 9.69], [3.26, 10.81, 1.76], [8.86, 3.18, 14.12], [5.19, 6.8, 0.84], [2.7, 4.0, 13.37], [11.45, 1.14, 1.37], [11.58, 11.26, 7.47], [3.23, 1.32, 11.06], [7.47, 12.03, 12.9], [12.85, 8.48, 3.16], [6.33, 5.61, 5.05], [11.54, 2.97, 14.06], [1.06, 1.48, 2.32], [2.59, 6.36, 0.16], [2.16, 13.61, 10.2], [5.29, 0.58, 12.62], [8.56, 4.9, 1.54], [10.49, 6.91, 7.9]]}}, "density": {"method": "The volume that VASP's r²SCAN+rVV10 gave after the learned potential's quench.", "known_error": "It was about 4% under the measured density in 32 chalcogenide glasses and films.", "g_per_cm3": 4.54}, "thermal_conductivity": {"method": "Calculated by the harmonic theory of Allen and Feldman, in r²SCAN+rVV10 without spin, by our plane-wave PAW DFT code. That relaxed the cell's atoms again at its volume, to 0.003 eV/Å, and found its force constants by perturbation theory, at 300 eV and Γ. They were interpolated to 4×4×4 wavevectors, with the long-ranged forces of the Born charges. A mode's diffusivity sums its couplings to the others by the heat flux, and we gave that sum's delta function a Gaussian's standard deviation of 0.36 meV, which is four spacings of the lower half of the modes. The modes have Bose–Einstein statistics, and the structure is frozen at every temperature. Anharmonicity, the long free paths of sound waves, any electrons' heat and a film's interfaces are left out.", "known_error": "It usually reads low, and it failed its check on changes. For about 35 chalcogenide glasses and films at room temperature, it gave a median of about 0.75 of the measured value, and 0.6 to 1.15 for eight in ten. Most bulk selenides read about 0.7, as did Ge₂Sb₂Te₅, the best-measured film, while one laboratory's films and two Te-rich glasses mostly read high. It followed the changes among bulk Ge–Ga–Se glasses, but among like tellurides it did worse than assuming none. Other temperatures are unchecked, and many such glasses soften or crystallise below 600 K.", "at_300_k_w_per_m_k": 0.12, "along_x_y_and_z_at_300_k_w_per_m_k": [0.0864, 0.131, 0.141], "by_temperature_w_per_m_k": {"100 K": 0.109, "150 K": 0.115, "200 K": 0.117, "250 K": 0.119, "300 K": 0.12, "400 K": 0.12, "500 K": 0.121, "600 K": 0.121}}, "dielectric_response": {"method": "Perturbation theory in r²SCAN+rVV10 by our DFT code, on one shifted k-point, with the ions' part from the harmonic modes at Γ. One soft mode can dominate that part in a cell.", "known_error": "These weren't checked against measurements, and defect levels in a quenched cell's gap can inflate them. In 99 chalcogenide cells the electronic constant was a median 6% above that of a method in VASP, and the static one 9%. In this cell, the program warned that the k-points may be too few for this response.", "electronic_dielectric_constant": 7.97, "static_dielectric_constant": 10.7, "mean_born_charges_e": {"Ge": 2.33, "Se": -1.19, "Te": 0.06}}, "run_times": ["r²SCAN+rVV10 relaxation, perturbation theory with a field and Allen–Feldman sums in our DFT code (100 atoms): 1,213 s on 16 vCPUs (AMD EPYC)."]}